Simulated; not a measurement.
{"formula": "Rb2Ce2US6", "space_group": "C2/m", "property": "effective masses", "method": {"name": "r²SCAN+rVV10 without spin–orbit coupling or phonons, as the bare bands' conductivity masses, averaged over each edge's carriers at 300 K", "program": "The DFT code and BoltzTraP2 26.3.1"}, "notes": ["A carrier's mass is the harmonic mean over directions.", "The distance to the next band is the least at one k-point, among the states within 0.1 eV of the edge.", "The masses are averaged over magnetic domains.", "The moments are held in their order, which a real crystal may have lost at 300 K. Another order, even of nearly the same energy, can halve or double a heavy mass.", "Values are capped at 50 mₑ. A heavier mass is only rough, and the interpolation's noise can make it far too light.", "In reality an actinide's 5f bands are much changed by spin–orbit coupling and by correlation, which are left out, so the figures for any edge that is made of them are only a rough guide.", "The remaining notes are on the crystal's structure and ground state.", "r²SCAN leaves the 4f electron of trivalent Ce at the Fermi level, which can make an insulator a metal. A partly filled 4f shell has several states in r²SCAN, and a calculation can end in one that is up to 0.1 eV per atom above the lowest.", "A partly filled 5f shell has several states in r²SCAN, and a calculation can end in one that is up to 0.1 eV per atom above the lowest, with another gap and another ranking of the magnetic orders.", "The ground state's moments on uranium are the spins alone, without the orbital moments that spin–orbit coupling brings. The real moments on uranium, and their order, may be quite different, or they may vanish.", "r²SCAN puts the filled 5f levels of uranium too high and the empty ones too low, so the real gap may be much wider than r²SCAN's.", "r²SCAN+rVV10 can choose the wrong magnetic order, or give one to a crystal that really has none."], "caution": "Some of these results are doubtful; see the notes after them.", "values": {"electron_mass_mₑ": 14, "electron_masses_by_direction_mₑ": {"along a": 8.8, "along b": 10, "normal to the ab plane": "over 50"}, "electron_density_of_states_mass_mₑ": 7.8, "effective_density_of_conduction_states_at_300_K_per_cm3": 5.5e+20, "distance_to_the_next_conduction_band_of_its_spin_eV": 0.18, "hole_mass_mₑ": "over 50", "hole_masses_by_direction_mₑ": {"at 5° from [10−1]": "over 50", "along b": "over 50", "along [101]": "over 50"}, "hole_density_of_states_mass_mₑ": 25, "effective_density_of_valence_states_at_300_K_per_cm3": 3.1e+21, "distance_to_the_next_valence_band_of_its_spin_eV": 0.02}, "structure": {"cell": {"a": 7.237, "b": 12.479, "c": 8.059, "beta": 107.66}, "sites": [["Rb", "4g", 0, 0.1701, 0], ["Ce", "4h", 0, 0.3341, 0.5], ["U", "2c", 0, 0, 0.5], ["S", "4i", 0.2511, 0, 0.3091], ["S", "8j", 0.2231, 0.1615, 0.6907]], "relaxed_in": "r²SCAN+rVV10", "starting_structure": "a calculated one from the Alexandria database"}, "ground_state": {"method": "r²SCAN+rVV10", "program": "dft", "energy_above_hull_meV_per_atom": 34, "magnetic_order": "antiferromagnetic"}, "notes_on_the_results": {"notes": ["Electrons: 8.84 mₑ along a, 10.5 along b and 210 normal to the ab plane, with a harmonic mean of 14.0. Their density-of-states mass, with all bands and valleys, is 7.84 mₑ. At the edge's own wavevector, the next band of its spin lies 0.28 eV higher. Among the states within 0.1 eV of the edge, that vertical distance falls to about 0.18 eV.", "Holes: 1200 mₑ at 5° from [10−1], 1300 along b and 2200 along [101], with a harmonic mean of 1400. Their density-of-states mass, with all bands and valleys, is 24.9 mₑ. At the edge's own wavevector, the next band of its spin lies 0.03 eV lower. Among the states within 0.1 eV of the edge, that vertical distance falls to about 0.02 eV.", "The gap of these bands, 0.27 eV, is well under HSE06's, 2.73, so their edges may be other states than the real ones, or have other shapes.", "The conduction band may be cerium's 4f, which r²SCAN misplaces.", "The magnetic cell is twice as large as the crystal's primitive cell. That folds the bands, so the next band can be the same one, brought from another wavevector.", "The remaining notes are on the crystal's structure and ground state.", "In its magnetic order, a distortion strains the crystal by up to 0.3%, which is averaged out in the structure that is given."], "on_the_method": {"known_error": "We have no test on magnets or on bands as narrow as its electrons' and holes', whose masses depend strongly on the functional, and whose real carriers often hop as small polarons."}}, "run_times": {"this_property": ["r²SCAN+rVV10 single point with band energies, 4 runs (22 atoms, 72 k-points, spin-polarised): from 67 s (bands at 138 k-points) to 4.0 min (bands at 320 k-points) on 16 vCPUs, summing to 11 min.", "BoltzTraP2, band interpolation and Boltzmann transport (22 atoms, 10 bands, 144 irreducible k-points): 3 s on 4 vCPUs (AMD EPYC).", "Together these used 2.9 vCPU-hours."]}}